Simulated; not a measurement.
{"formula": "Ca4Ir7Sb6", "space_group": "Im-3m", "property": "phonon-limited electrical resistivity", "method": {"name": "Harmonic phonons and their coupling to the electrons by linear response in PBEsol, with spin–orbit coupling, and then the Boltzmann equation, whose result our own script scales to the converged plasma energy", "program": "dft", "known_error": "In our tests on 16 heavy metals it gave 0.6 to 1.3 times the measured resistivities, and typically 0.85 times."}, "notes": ["The mesh of phonons stands for a supercell 15 Å wide. The electrons' smearing of 0.4 eV, with which the phonons were calculated, can hide a weak charge-density wave. For the sums over the Fermi surface, the phonons and their coupling were interpolated onto a much denser mesh.", "The wire is a square one along an edge of the cubic cell, whose walls scatter every electron diffusely. Wires in other directions may differ: in our two tests on cubic metals, they gave up to 7% more in NiAl, and about twice as much in ReO₃.", "In our tests on 19 superconductors, which were without spin–orbit coupling, λ in PBEsol missed the value inferred from experiment by a factor of 1.4 on average.", "It's in PBEsol since we don't run r²SCAN's linear response with spin–orbit coupling."], "caution": "Some of these results are doubtful; see the notes after them.", "structure": {"cell": {"a": 8.726}, "sites": [["Ca", "8c", 0.25, 0.25, 0.25], ["Ir", "2a", 0, 0, 0], ["Ir", "12d", 0.25, 0, 0.5], ["Sb", "12e", 0.3183, 0, 0]], "relaxed_in": "r²SCAN", "starting_structure": "a guess, made by putting other elements into another crystal's structure, and relaxing or resizing it with learned potentials"}, "values": {"resistivity_300K_microohm_cm": 120, "resistivity_rise_300K_percent_per_K": 0.35, "resistivity_77K_microohm_cm": 21, "resistivity_of_8nm_wire_along_best_of_three_axes_300K_microohm_cm": 150, "current_weighted_mean_free_path_300K_nm": 4.6, "drude_lifetime_300K_fs": 12, "electronic_thermal_conductivity_by_wiedemann_franz_300K_W_per_m_K": 6.4, "plasma_energy_eV": 1.9, "root_mean_square_fermi_speed_1e6_m_per_s": 0.23, "states_of_both_spins_at_fermi_level_per_eV_per_atom": 0.49, "electron_phonon_coupling_lambda": 0.39, "transport_electron_phonon_coupling": 0.36, "phonon_energy_below_which_half_of_the_transport_coupling_lies_meV": 13, "phonon_energy_below_which_half_of_the_resistivity_at_77K_lies_meV": 12}, "ground_state": {"method": "r²SCAN", "program": "dft", "energy_above_hull_meV_per_atom": 0, "magnetic_order": "none"}, "notes_on_the_results": {"notes": ["The values aren't for the structure given, but for the one to which it relaxes again in PBEsol without spin–orbit coupling, where its volume is 2.1% smaller.", "The density of states is averaged over much less than 0.1 eV, and a mean over that range differs from it.", "In μΩ cm, the resistivity is 1207 times the transport coupling, λ_tr, over the square of the plasma energy in eV, times 0.97 for how fully 300 K excites the phonons, and times 0.96 for the rest: the current favours the states that scatter least, and the bands change within kT of the Fermi level. The rise with temperature and the value at 77 K are by Ziman's formula, which at 77 K lay 10 to 80% above the full Boltzmann equation in our tests.", "The mean free path isn't scaled to the converged plasma energy, and its convergence with the mesh for the Fermi surface wasn't checked. With an eighth of the points on the mesh for the Fermi surface, the resistivity comes out within 1%, and the wire's differs by under 1%. The density of states on the mesh for the Fermi surface is 4% below the converged one, so λ is probably about as much too low. The figure that is given for the states at the Fermi level is the converged one, and not the mesh's. The phonons' own mesh wasn't refined.", "The Fermi level lies on a narrow peak, where the density of states is 44% above its mean over about 0.2 eV either way. The smeared phonons don't feel that peak, and scattering would wash it out, so λ may be too high."]}, "run_times": {"this_property": ["PBEsol single point, 2 runs (17 atoms): 7 s (3×3×3 k-mesh) and 22 s (7×7×7 k-mesh) on 4 vCPUs (Intel Xeon).", "PBEsol relaxation (17 atoms, 5×5×5 k-mesh, 5 steps): 19 s on 4 vCPUs (Intel Xeon).", "PBEsol+SOC DFPT electron–phonon coupling with its ground state, Boltzmann resistivity and Eliashberg equations (17 atoms, 4×4×4 k-mesh, 2×2×2 q-mesh, 12×12×12 fine k- and q-mesh): 38 min on 60 vCPUs (Intel Xeon).", "Together these used 38 vCPU-hours."]}}